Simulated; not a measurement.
{"formula": "Ba2ZrTiO6", "space_group": "Fm-3m", "property": "point defect", "of": {"defect": "K on Ba's site"}, "method": {"name": "r²SCAN supercell at one k-point, searched from several starting structures in PBEsol, corrected for its size, and set against HSE06's band edges", "program": "VASP 6.6.1, with our DFT code for the band edges and the permittivity, and pydefect 0.10.1 for the correction", "known_error": "Twenty-four acceptors' levels were 0.26 eV from measured ones on average, and mostly too deep, and localised holes were up to 0.8 eV too deep; formation energies were 0.5 eV off for Schottky and Frenkel pairs, nearly all in halides, and a like calculation of neutral oxygen vacancies was 0.8 eV off."}, "notes": ["Charges from +1 to −1 were calculated, in a supercell of 60 atoms whose images lie 10.0 Å apart. There, at one mean-value k-point, away from Γ, VASP relaxed seven defect structures with PBEsol, and then, with r²SCAN, the best at each charge that the defect held. A relaxation stops, often at its first step in the second functional, once it is predicted to gain under 4 meV more in the first or 8 meV in the second, and that gain is counted. One that runs out of steps may have up to 50 meV left. The size correction (after Kumagai and Oba) uses a static permittivity of 130.", "This K has no valence electron left to give once the defect's charge is −1, so at +1 the further holes are on the host's atoms, some of which may have formed a new bond. Only the nearest neighbours are listed, so longer bonds may be left out. In such a compound of Ti, HSE06's gap may be too wide as well as too narrow, and the levels' depths err with it. The edges' error also passes into the formation energies of charged states, and of those with a shallow or localised carrier.", "The remaining notes are on the crystal's structure and ground state.", "The gap in r²SCAN is typically 20 to 30% too narrow, by our tests."], "caution": "Some of these results are doubtful; see the notes after them.", "structure": {"cell": {"a": 8.191}, "sites": [["Ba", "8c", 0.25, 0.25, 0.25], ["Zr", "4a", 0, 0, 0], ["Ti", "4b", 0.5, 0.5, 0.5], ["O", "24e", 0.2573, 0, 0]], "relaxed_in": "r²SCAN", "starting_structure": "a calculated one from the Open Quantum Materials Database"}, "values": {"host_band_gap_eV": 3.87, "stable_charges": [1, 0, -1], "transition_levels": [{"charges": "+1/0", "above_valence_band_eV": null, "below_conduction_band_eV": null}, {"charges": "0/-1", "above_valence_band_eV": null, "below_conduction_band_eV": null}], "formation_energy_with_fermi_level_at_valence_band_top_eV": {"+1": 1.32, "0": null, "-1": 1.86}, "formation_energy_with_fermi_level_in_mid_gap_eV": -0.07, "growth_for_these_energies": {"favours_the_defect": "most", "chemical_potentials_from_elements_at_0_K_eV": {"K": -2.27, "Ba": -5.65}, "in_equilibrium_with": ["O₂ gas at 1000 K and 1 bar", "solid BaZrO₃ from the Materials Project", "solid K₂TiO₃ from the Materials Project", "solid K₂Ti₃O₇ (structure by analogy)"]}, "unpaired_electrons": {"+1": 0, "0": 1, "-1": 0}}, "ground_state": {"method": "r²SCAN", "program": "our DFT code", "energy_above_hull_meV_per_atom": 1, "magnetic_order": "none"}, "notes_on_the_results": {"notes": ["Aligned by the mean electrostatic potential, HSE06's valence-band top lies 0.72 eV below r²SCAN's, and its conduction-band bottom 0.39 eV above r²SCAN's, whose gap is 2.76 eV with the supercell's settings. Unless it is said below, a deep level stays put while those edges move, so its depth changes by that edge's shift.", "The charges' crossing (+1/−1) lies 0.27 eV above the valence-band top.", "At a charge of −1, it has 12 O at 2.93 Å, 4 Zr at 3.52 Å and 4 Ti at 3.52 Å, where Ba had 12 O at 2.90 Å, 4 Zr at 3.55 Å and 4 Ti at 3.55 Å. At a charge of +1, it has 12 O at 2.60 to 3.13 Å, where Ba had 12 O at 2.90 Å, and one O atom has moved 0.8 Å off its site. At a charge of 0 the defect has the localised hole. 57% of its orbital is on one O, with 24% in all on three more O nearby. The first O's bond to Ti, of 1.97 Å, lengthens by 0.12 Å, its bond to Zr, of 2.10 Å, lengthens by 0.09 Å, its 3 bonds to Ba, of 2.86 to 2.89 Å, lengthen by between 0.01 and 0.08 Å, and its bond to K, of 2.94 Å, shortens by 0.04 Å.", "The following capture's numbers are only for information, and aren't settled, since the energy of one of its two charges isn't. At a charge of 0 the defect can capture an electron from the conduction-band bottom, which frees 3.53 eV. The atoms then move, by 1.8 amu^½ Å in mass-weighted distance, and give 0.88 eV to phonons, so the emission peaks at 2.64 eV. Of that relaxation, 0.37 eV is the correction for the cell's size, mostly for the ions' polarisation beyond it. The motion and its forces are only those within the cell. By the forces that set off that motion, the phonons' mean energy is 57 meV, and so the Huang–Rhys factor is 16. That makes the band 0.53 eV wide at half its height in the cold, and 0.59 eV at 300 K. The two states' parabolas cross 2.0 eV up, which is the classical barrier to capture without light. Any error in HSE06's gap passes into these energies.", "A hole traps itself beside it by 0.34 eV, and in the perfect crystal by 0.27 eV, so the defect hardly binds it, and the energy and levels at a charge of 0 aren't counted.", "These numbers aren't settled, and are only for information. With the Fermi level at the valence-band top, the formation energy came out at 1.52 eV at a charge of 0. A localised carrier's energy is from an orbital of the distorted cell without it, and moves with its band edge from r²SCAN to HSE06. Counted from the valence-band top, the runs put the level (+1/0) at 0.20 eV and the level (0/−1) at 0.34 eV.", "O₂ is taken as no richer than at 1000 K and 1 bar, and all else is at 0 K. With the Fermi level less than 2.00 eV below the conduction-band bottom its energy is below zero, so it would form until it had pushed the Fermi level back."]}, "run_times": {"this_property": ["Our DFT code, r²SCAN single point (10 atoms, 4×4×4 k-mesh): 6 s on 4 vCPUs (AMD EPYC).", "Our DFT code, HSE06 single point (10 atoms, 4×4×4 k-mesh): 10 s on 16 vCPUs (AMD EPYC).", "Our DFT code, r²SCAN single point with band energies (10 atoms, 5×5×5 k-mesh, bands at 4 k-points): 5 s on 4 vCPUs (AMD EPYC).", "Our DFT code, r²SCAN DFPT Γ-point phonons, permittivity and Born charges with their ground state (10 atoms, 5×5×5 k-mesh, further k-points of its own for the field's response): 14 s on 16 vCPUs (AMD EPYC).", "pydefect, finite-size charge corrections, 12 runs: 3 to 4 s each on 4 vCPUs (Intel Xeon), summing to 37 s.", "Its runs, timed or not, include those on the perfect crystal, and any on an element, but not those behind its hull of competing phases."]}}